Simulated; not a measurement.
{"formula": "CdZn2Te3", "space_group": "Cc", "property": "Seebeck coefficient against doping and temperature", "of": {"carriers": "electrons"}, "method": {"name": "Boltzmann equation at a constant relaxation time, on HSE06's bands with spin–orbit coupling, as our own script fitted them to its levels and r²SCAN's", "program": "The DFT code and BoltzTraP2 26.3.1", "known_error": "In our only tests with gaps over 1 eV in r²SCAN, on three oxides and TiCoSb, whose gaps reach 2.2 eV, it fell short of all 14 measured coefficients, typically by a third."}, "notes": ["BoltzTraP2 interpolated the bands from 252 k-points that symmetry leaves distinct, and misses further points near the edges by about 1 meV.", "Each mass is that of one parabolic band with as many electrons and the same conductivity or Seebeck coefficient.", "The values without an axis are for grains of all orientations side by side. In so low a symmetry the axes are the conductivity's principal ones, which are found anew at each doping and temperature.", "While one sign of carrier conducts, the coefficient depends on how the relaxation time changes with energy, and not on its length. The second set of values has scattering in proportion to the density of states, which in doped crystals missed measurements by more, nearly always falling short, and sometimes had the wrong sign.", "Doping only moves the Fermi level in the static crystal's bands, which is crude at 10²¹ per cm³. Phonon drag and polarons are left out, and whether the crystal can be so doped or so heated isn't calculated.", "The remaining notes are on the crystal's structure and ground state.", "The gap in r²SCAN+rVV10 is typically 20 to 30% too narrow, by our tests.", "With spin–orbit coupling a gap in r²SCAN+rVV10 is usually too narrow, so it needn't be nearer the real one than the gap without."], "caution": "Some of these results are doubtful; see the notes after them.", "structure": {"cell": {"a": 7.614, "b": 13.23, "c": 7.596, "beta": 109.18}, "sites": [["Cd", "4a", 0, 0.086, 0], ["Zn", "4a", 0.0006, 0.4169, 0.0019], ["Zn", "4a", 0.0008, 0.2542, 0.5026], ["Te", "4a", 0.1092, 0.4183, 0.3699], ["Te", "4a", 0.133, 0.2598, 0.8716], ["Te", "4a", 0.1357, 0.0927, 0.3904]], "relaxed_in": "r²SCAN+rVV10", "starting_structure": "a calculated one from the Alexandria database"}, "values": {"net_doping_per_cm3": [1e+18, 1e+19, 1e+20, 1e+21], "seebeck_coefficient_microvolt_per_K": {"300 K": [-217, -73, null, null], "600 K": [-306, -133, -55, null], "900 K": [-365, -183, -96, null]}, "seebeck_coefficient_with_scattering_by_density_of_states_microvolt_per_K": {"300 K": [-168, -40, null, null], "600 K": [-249, -83, 8, null], "900 K": [-300, -120, 2, null]}, "seebeck_coefficient_by_axis_microvolt_per_K": {"best conducting": {"300 K": [-217, -73, null, null], "600 K": [-306, -133, -57, null], "900 K": [-366, -184, -100, null]}, "second": {"300 K": [-217, -73, null, null], "600 K": [-306, -133, -55, null], "900 K": [-365, -183, -96, null]}, "third": {"300 K": [-216, -73, null, null], "600 K": [-306, -133, -53, null], "900 K": [-365, -183, -92, null]}}, "conductivity_over_relaxation_time_1e18_per_ohm_m_s": {"300 K": [0.24, 2.1, null, null], "600 K": [0.22, 2.0, 14, null], "900 K": [0.2, 1.9, 13, null]}, "conductivity_over_relaxation_time_by_axis_1e18_per_ohm_m_s": {"best conducting": {"300 K": [0.24, 2.1, null, null], "600 K": [0.22, 2.0, 14, null], "900 K": [0.2, 1.9, 13, null]}, "second": {"300 K": [0.24, 2.1, null, null], "600 K": [0.22, 2.0, 14, null], "900 K": [0.2, 1.9, 13, null]}, "third": {"300 K": [0.24, 2.1, null, null], "600 K": [0.22, 2.0, 13, null], "900 K": [0.2, 1.9, 13, null]}}, "undoped_seebeck_coefficient_microvolt_per_K": {"900 K": -580}, "undoped_seebeck_coefficient_with_scattering_by_density_of_states_microvolt_per_K": {"900 K": -948}, "undoped_seebeck_coefficient_by_axis_microvolt_per_K": {"best conducting": {"900 K": -584}, "second": {"900 K": -584}, "third": {"900 K": -573}}, "undoped_conductivity_over_relaxation_time_1e18_per_ohm_m_s": {"900 K": 9.1e-05}, "undoped_conductivity_over_relaxation_time_by_axis_1e18_per_ohm_m_s": {"best conducting": {"900 K": 9.2e-05}, "second": {"900 K": 9.1e-05}, "third": {"900 K": 9e-05}}, "undoped_carriers_of_each_sign_per_cm3": {"900 K": 360000000000000.0}, "fermi_level_above_the_conduction_band_bottom_eV": {"300 K": [0.01, 0.14, null, null], "600 K": [-0.05, 0.12, 0.49, null], "900 K": [-0.13, 0.08, 0.46, null]}, "conductivity_mass_in_electron_masses": {"300 K": [0.12, 0.13, null, null], "600 K": [0.13, 0.14, 0.21, null], "900 K": [0.14, 0.15, 0.21, null]}, "seebeck_mass_in_electron_masses": {"300 K": [0.11, 0.12, null, null], "600 K": [0.12, 0.12, 0.2, null], "900 K": [0.12, 0.13, 0.25, null]}, "highest_power_factor_over_relaxation_time_1e10_W_per_m_K2_s": {"300 K": 1.3, "600 K": 4.1, "900 K": 15}, "doping_at_that_power_factor_per_cm3": {"300 K": 3e+18, "600 K": 1e+20, "900 K": 1e+20}, "seebeck_coefficient_at_that_power_factor_microvolt_per_K": {"300 K": -132, "600 K": -55, "900 K": -98}, "with_a_coefficient_of_at_least_100_microvolt_per_K": {"highest_power_factor_over_relaxation_time_1e10_W_per_m_K2_s": {"600 K": 3.6, "900 K": 8.0}, "doping_at_that_power_factor_per_cm3": {"600 K": 1e+19, "900 K": 5e+19}, "seebeck_coefficient_at_that_power_factor_microvolt_per_K": {"600 K": -135, "900 K": -100}}, "gap_of_these_bands_eV": 1.71}, "ground_state": {"method": "r²SCAN+rVV10", "program": "dft", "energy_above_hull_meV_per_atom": 5, "magnetic_order": "none"}, "notes_on_the_results": {"notes": ["The bands are r²SCAN's, corrected by a fit to HSE06's own levels at 38 k-points. Near the edges the fit misses a point that is left out of it by about 2 meV, on average.", "The bands have a gap of 1.71 eV, against a gap of 1.33 eV in r²SCAN with spin–orbit coupling.", "Within 0.3 eV of their bottom, the conduction bands have minima at Γ (one valley).", "The undoped values hang on the gap, and the coefficient above all on the assumption that electrons and holes have the same relaxation time. At 900 K they hold only for a perfect crystal, since a real one's defects can outnumber so few carriers. At 900 K the coefficient can be tens of μV/K off, since the sums count no state over 18 kT from the Fermi level. At 300 and 600 K the gap is too wide for the sums to give them.", "A null Seebeck coefficient at one doping is where the Fermi level would lie over 0.5 eV beyond the gap, which wasn't calculated.", "The highest power factor is sought among the dopings of 10¹⁷ to 10²¹ per cm³ that give the coefficient the carriers' own sign, and leave the Fermi level within 0.5 eV of the gap. At 600 and 900 K it is still rising at one of those limits. At 600 and 900 K its coefficient is under 100 μV/K in size, so the carriers' own conduction of heat would leave a poor thermoelectric."]}, "run_times": {"this_property": ["r²SCAN single point, 2 runs (12 atoms): 14 s (3×3×3 k-mesh) and 1.9 min (5×5×5 k-mesh) on 4 vCPUs.", "r²SCAN single point with band energies (12 atoms, 3×3×3 k-mesh, bands at 72 k-points): 14 s on 16 vCPUs (AMD EPYC).", "r²SCAN single point with band energies (12 atoms, 3×3×3 k-mesh, bands at 5 k-points): 17 s on 4 vCPUs (Intel Xeon Platinum 8488C).", "r²SCAN+SOC single point with band energies, 7 runs (12 atoms, 3×3×3 k-mesh): from 18 s (bands at 8 k-points) to 72 s (bands at 80 k-points) on 16 vCPUs (AMD EPYC), summing to 5.1 min.", "Gaussian-process model of a hybrid's correction to the bands, 3 runs: 2 s each on 4 vCPUs (AMD EPYC), summing to 6 s.", "HSE06+SOC single point with band energies, 5 runs (12 atoms, 18 k-points, bands at 6 k-points, light settings): 1.9 to 2.4 min each on 32 vCPUs (AMD EPYC), summing to 11 min.", "BoltzTraP2, band interpolation and Boltzmann transport (12 atoms, 14 bands, 252 irreducible k-points): 21 s on 4 vCPUs (AMD EPYC).", "BoltzTraP2, band interpolation and search for valleys (12 atoms, 14 bands, 252 irreducible k-points): 12 s on 4 vCPUs (AMD EPYC).", "Together these used 7.4 vCPU-hours."]}}